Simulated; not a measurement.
{"formula": "PtGe2", "space_group": "Pnnm", "property": "thermal expansion", "method": {"name": "the quasi-harmonic approximation to first order (Grüneisen's relation), by finite displacements in r²SCAN", "program": "The DFT code for the forces and stresses, with our own scripts for the phonons and their sums", "known_error": "In our test of r²SCAN on 24 metals, mostly elements, the mean coefficient near 300 K was typically 10% from the measured one, and nine in ten were within 27%, while along an axis r²SCAN and PBEsol differed by up to 7 × 10⁻⁶/K in seven metals, and by 17 in a layered one."}, "notes": ["The phonons are frozen waves at 4 special wavevectors, in supercells of up to 36 atoms, with the crystal pulled and pushed by up to 0.8%.", "The modes and the stiffness are kept as at 0 K, so above 300 K a real crystal's coefficient usually rises further than these do.", "The full quasi-harmonic approximation, which lets the crystal soften as it swells, is no surer than the first order. Here the full approximation takes each frequency as a straight line in the strain. In our test on seven cubic crystals, a fifth to a third of its rise over the first-order value came from that simplification.", "In our test, a finer set of wavevectors typically moved the Grüneisen parameter of a group of modes by under 0.1, but by up to 0.4, and its mean frequency by up to 6%.", "The listed modes are at the volume of 0 K, and their Grüneisen parameters are for pressure from all sides. A single mode's is less sure than a group's, above all at a low frequency.", "In a metal the axes are much less sure than their mean.", "Left out are defects, melting and other changes of phase, and any anharmonicity beyond the modes' shift with strain.", "A mean coefficient is over the directions, and at one temperature unless a range is named. The bulk moduli are Reuss's bound. Those at 0 and 300 K are the static lattice's at those temperatures' volumes, so they have only the softening that comes from swelling. The modes are grouped by frequency, and their Grüneisen parameters are weighted by heat capacity. Those, the thermal pressures and any compliances are at the volume of 0 K with zero-point motion, and the mean coefficient is the thermal pressure over three times the modulus there.", "Wavevectors q are in the reciprocal axes of the conventional cell.", "The values leave out spin–orbit coupling."], "caution": "Some of these results are doubtful; see the notes after them.", "values": {"mean_linear_expansion_at_300_K_1e-6_per_K": 14.2, "expansion_by_axis_at_300_K_1e-6_per_K": {"a": -1.2, "b": -1.2, "c": 45}, "thermal_pressure_by_axis_at_300_K_MPa_per_K": {"a": 4.0, "b": 3.4, "c": 4.8}, "compliances_at_0_K_per_TPa": null, "mean_linear_expansion_by_temperature_1e-6_per_K": {"100 K": 10.4, "200 K": 13.4, "300 K": 14.2, "400 K": 14.6, "500 K": null, "700 K": null, "1000 K": null, "1300 K": null}, "mean_linear_expansion_from_300_to_1000_K_1e-6_per_K": null, "fully_quasi_harmonic_expansion_at_300_K_1e-6_per_K": 25, "electrons_part_of_expansion_1e-6_per_K": 0.3, "mean_gruneisen_parameter_at_300_K": 2.04, "mean_frequency_by_third_of_the_modes_cm-1": {"lowest": 85, "middle": 145, "highest": 220}, "gruneisen_parameter_by_third_of_the_modes": {"lowest": 2.5, "middle": 1.5, "highest": 2.0}, "part_of_mean_expansion_by_third_of_the_modes_1e-6_per_K": {"lowest": 6.0, "middle": 3.5, "highest": 4.5}, "thermal_pressure_at_300_K_MPa_per_K": 4.6, "zero_point_swelling_percent_of_volume": 0.44, "volume_at_300_K_Å3_per_atom": 17.96, "density_at_300_K_g_per_cm3": 10.49, "static_bulk_modulus_GPa": 111, "bulk_modulus_at_0_K_GPa": null, "bulk_modulus_at_300_K_GPa": null, "heat_capacity_at_constant_pressure_at_300_K_J_per_K_mol_atoms": 24.6, "specific_heat_at_300_K_J_per_g_K": 0.217, "electrons_part_of_heat_capacity_J_per_K_mol_atoms": 0.2, "calculated_wavevectors": [{"at": "q = (0, 1/2, 1/6)", "percent_of_zone": 33.3, "modes_as_cm-1_and_gruneisen_parameter": [[51, 6.8], [51, 6.8], [81, 1.1], [81, 1.1], [109, 1.3], [109, 1.3], [124, 0.8], [124, 0.8], [132, 0.7], [132, 0.7], [146, 1.2], [146, 1.2], [206, 1.96], [206, 1.96], [219, 2.2], [219, 2.2], [237, 2.06], [237, 2.06]]}, {"at": "q = (1/2, 1/2, 1/6)", "percent_of_zone": 33.3, "modes_as_cm-1_and_gruneisen_parameter": [[57, 4.7], [57, 4.7], [77, 1.2], [77, 1.2], [110, 1.1], [110, 1.1], [118, 1.5], [118, 1.5], [142, 1.6], [142, 1.6], [148, 0.6], [148, 0.6], [211, 2.14], [211, 2.14], [227, 1.57], [227, 1.57], [233, 2.44], [233, 2.44]]}, {"at": "q = (0, 1/2, 1/2)", "percent_of_zone": 16.7, "modes_as_cm-1_and_gruneisen_parameter": [[81, 0.7], [81, 0.7], [100, 3.0], [100, 3.0], [108, 1.3], [108, 1.3], [136, 3.3], [136, 3.3], [178, 2.0], [178, 2.0], [184, 1.9], [184, 1.9], [209, 2.11], [209, 2.11], [211, 1.44], [211, 1.44], [228, 2.27], [228, 2.27]]}, {"at": "q = (1/2, 1/2, 1/2)", "percent_of_zone": 16.7, "modes_as_cm-1_and_gruneisen_parameter": [[73, 2.6], [73, 2.6], [94, 4.0], [94, 4.0], [110, 1.4], [110, 1.4], [129, 3.1], [129, 3.1], [185, 2.16], [185, 2.16], [187, 1.65], [187, 1.65], [203, 2.03], [203, 2.03], [218, 1.68], [218, 1.68], [230, 2.14], [230, 2.14]]}]}, "measured": ["Measured: volume 17.39 Å³/atom (diffraction)."], "structure": {"cell": {"a": 5.763, "b": 6.227, "c": 2.962}, "sites": [["Pt", "2a", 0, 0, 0], ["Ge", "4g", 0.168, 0.3732, 0]], "relaxed_in": "r²SCAN", "starting_structure": "a measured one from the Crystallography Open Database"}, "ground_state": {"method": "r²SCAN", "program": "dft", "energy_above_hull_meV_per_atom": 16, "magnetic_order": "none"}, "notes_on_the_results": {"notes": ["The wavevectors were chosen by the learned potentials PET-OMAD and PET-MAD, which give 22.3 and 14.2 × 10⁻⁶/K for the mean coefficient at 300 K, on structures that the potentials relaxed and DFT didn't. In our tests such a set typically missed a denser one's mean coefficient by 1%, and one time in ten by 4%, and an axis by three times as much.", "By 500 K its length along an axis has changed by over 1.7%, beyond which this first-order theory isn't trusted. At face value, and if the crystal stays solid, its mean coefficients in 10⁻⁶/K are 14.8 at 500 K, 15.1 at 700 K, 15.4 at 1000 K, 15.7 at 1300 K and an average of 15.0 from 300 to 1000 K, none of which is counted as a result.", "No mode at these wavevectors has a negative Grüneisen parameter.", "The bulk modulus changes far more steeply with the volume than a crystal's usually does. So only the static one is counted as a result, and the coefficients, which are divided by that at 0 K, are less sure.", "In DFT the crystal has no imaginary mode at the wavevectors that were calculated for these numbers, near the volume that zero-point motion gives it. The electrons are smeared by 0.25 eV, which can hide an instability that comes from states near the Fermi level. The crystal is stable throughout the zone in the learned potentials PET-OMAD, PET-MAD and PET-OMat, on structures that the potentials relaxed and DFT didn't.", "A separate calculation of its harmonic spectrum, by frozen waves, found no imaginary mode at its own wavevectors.", "The remaining notes are on the crystal's structure and ground state.", "Learned potentials relaxed some other structures of this formula and put them higher, and DFT didn't calculate them, so one may still be lower."]}, "run_times": {"this_property": ["The learned potential PET-OMAD, relaxation, and quasi-harmonic phonons in supercells (6-atom unit cell): 2.8 min on 4 vCPUs (AMD EPYC).", "The learned potential PET-MAD, relaxation, and quasi-harmonic phonons in supercells (6-atom unit cell): 3.4 min on 4 vCPUs (AMD EPYC).", "The learned potential PET-OMat, relaxation, and quasi-harmonic phonons in supercells (6-atom unit cell): 2.8 min on 4 vCPUs (AMD EPYC).", "r²SCAN single point, 38 runs: from 23 s (6 atoms, 882 k-points) to 46 s (12 atoms, 120 k-points) on 4 vCPUs (AMD EPYC), summing to 21 min.", "r²SCAN single point, 54 runs: from 8 s (12 atoms, 150 k-points) to 60 s (36 atoms, 48 k-points) on 16 vCPUs (AMD EPYC), summing to 32 min.", "Together these used 11 vCPU-hours."]}}